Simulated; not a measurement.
{"formula": "Y3ScO6", "space_group": "R-3", "property": "barrier to an ion's migration", "of": {"ion": "O", "charge": -2, "mechanism": "vacancy", "path": "the easiest"}, "method": {"name": "HSE06 in a supercell, on paths from nudged elastic bands in the learned potential PET-MAD", "program": "The DFT code, with UPET 0.3.1 and ASE 3.30 for the paths", "known_error": "In our tests on 21 barriers of charged defects in insulators, nearly all of them vacancies, HSE06 missed the measured one by 0.16 eV on average and was too low in 17, where r²SCAN missed by 0.13 eV."}, "notes": ["The barrier is the least energy, above the lowest form of one isolated vacancy, at which the hops that were found join into an endless path. The energy to make the vacancy, its binding to other defects, and zero-point motion are left out.", "The supercell has 60 atoms and repeats every 9.4 Å, with the crystal's lattice held. The vacancy is made by removing O²⁻, against a uniform background charge, so no polaron goes with it. The lattice is r²SCAN's, and HSE06's own could give another barrier. The potential has no notion of charge, so its own energies may be those of another charge.", "The potential's own values come from structures that the learned potential PET-MAD relaxed and DFT didn't. The potential was trained on r²SCAN, and has no notion of charge.", "HSE06 samples the supercell's whole zone with one special k-point.", "The limiting hop is that of DFT's path, and needn't be the one that sets the potential's own barrier.", "Within one search, any second potential only recalculates the energies, with no atom moved, and its figures aren't given here.", "An element's sites are numbered in the order in which the structure lists them.", "Fixed settings of the search for hops, unless a run says otherwise: BFGS relaxes the defect's forms to 0.015 eV/Å or for 150 steps, whichever comes first. A band starts with 5 to 9 images between its ends, and has springs of 1 eV/Å² and the improved tangent. FIRE moves it to 0.3 eV/Å or for 25 steps, and then, with its top image climbing and looser limits for the others, to 0.04 eV/Å or for 80 steps. A band that passes a resting place is split there. A top image that hasn't settled is then moved on its own, by BFGS. A hop is given up if its ends relax to other places, if over 0.12 eV/Å is left on its top image, or if an atom jumps over 2.2 Å between images. In a larger cell BFGS relaxes each form and saddle to 0.01 eV/Å or for 110 steps, with a saddle kept from moving along its band. Any band still running 120 minutes into the search is stopped, and so is any relaxation at 180 minutes.", "Fixed settings of DFT's correction of a hop: it takes up to 10 quasi-Newton steps, which start from the potential's force constants and move no atom over 0.2 Å. They end once the next is predicted to change the energy by under 0.02 eV, or 0.06 after the last that is allowed, and that change is added. A saddle whose first forces reach 0.15 eV/Å (rms) is also tested by a step off it, if any step is left. HSE06 takes its own such steps after the semilocal functional's, from that one's geometry and force constants wherever it has settled the cell.", "The remaining notes are on the crystal's structure and ground state.", "The gap in r²SCAN is typically 20 to 30% too narrow, by our tests."], "caution": "Some of these results are doubtful; see the notes after them.", "values": {"barrier_eV": 0.82, "path_crosses_the_crystal": "in all three directions", "hops_calculated_in_DFT": [{"between": "O2 and O2", "length_Å": 2.82, "saddle_above_the_lowest_form_eV": 0.79}, {"between": "O2 and O2", "length_Å": 2.93, "saddle_above_the_lowest_form_eV": 0.82}, {"between": "O1 and O1", "length_Å": 3.1, "saddle_above_the_lowest_form_eV": 0.82}, {"between": "O2 and O2", "length_Å": 3.22, "direction": "in the ab plane", "saddle_above_the_lowest_form_eV": 0.92}, {"between": "O2 and O1", "length_Å": 2.92, "saddle_above_the_lowest_form_eV": 0.93}], "energy_above_the_lowest_form_eV": {"O2": 0.0, "O1": 0.15}, "neighbours_of_the_moving_ion": {"at_the_limiting_saddle": "2 Y at 2.06 Å and 6 O at 3.02 to 3.41 Å", "nearest_other_atom_there": "Y at 3.42 Å", "nearest_Y_there_had_they_not_moved": "1.73 Å", "nearest_Y_when_it_is_on_its_lattice_site": "3 at 2.22 to 2.33 Å"}, "by_the_learned_potential_alone": {"barrier_without_size_correction_eV": null, "energies_along_the_limiting_hop_without_size_correction_eV": [0.0, 0.64, 1.27, 1.6, 1.26, 0.64, 0.02], "limiting_hop_bows_by_Å": 0.0}}, "structure": {"cell": {"a": 9.444, "c": 10.956}, "sites": [["Y", "18f", 0.0412, 0.267, 0.2058], ["Sc", "3a", 0, 0, 0], ["Sc", "3b", 0, 0, 0.5], ["O", "18f", 0.0278, 0.1856, 0.8797], ["O", "18f", 0.0274, 0.2092, 0.4033]], "relaxed_in": "r²SCAN", "starting_structure": "a calculated one from the Materials Cloud three-dimensional crystals database, as copied in the data set Massive Atomic Diversity"}, "ground_state": {"method": "r²SCAN", "program": "dft", "energy_above_hull_meV_per_atom": 0, "magnetic_order": "none"}, "notes_on_the_results": {"notes": ["As the potential relaxes it in this supercell, without DFT, the vacancy is lowest at O2. It is 0.16 eV higher at O1.", "The barrier isn't corrected for the strain between the defect and its periodic copies, which is often worth 0.1 eV. The potential's correction, from a cell of 180 atoms (14.5 Å), wasn't applied, since the potential is too far from HSE06 here. By a sum over point charges, the charge's interaction with its copies makes the barrier too high by about 0.6 eV divided by the static permittivity, which wasn't calculated.", "For comparison, r²SCAN by the DFT code puts the limiting saddle 0.90 eV above the same form of the vacancy, in the same supercell, where HSE06 has 0.82.", "On the vacancy and the saddle as r²SCAN had relaxed them, HSE06 found forces of 0.10 and 0.05 eV/Å (rms), so small that the gain from relaxing was only estimated.", "The potential's own barrier has no value, since the top of a hop that may decide the barrier changes from 1.60 to 1.01 eV between supercells of 60 and 180 atoms. Taken as they stand, its energies give 1.54 eV in this supercell.", "The search follows a limited number of forms and hops, and can miss a lower path. Of 14 candidate hops, 9 were followed to a saddle."]}, "run_times": {"this_property": ["HSE06 single point, 8 runs: from 13 s (20 atoms, 3×3×3 k-mesh) to 44 s (59 atoms, 1 k-point, charged cell) on 16 vCPUs, summing to 3.7 min.", "r²SCAN single point, 19 runs: from 6 s (20 atoms, 3×3×3 k-mesh) to 17 s (59 atoms, 1 k-point, charged cell) on 4 vCPUs (AMD EPYC), summing to 4.6 min.", "The learned potential PET-MAD, relaxations and nudged elastic bands for a vacancy's hops (59 atoms, at least 9 paths, minima and saddles relaxed again with 179 atoms): 3.1 min on 16 vCPUs (Intel Xeon).", "The learned potential PET-MAD, finite-difference Hessian to precondition DFT's steps, 7 runs (59 atoms): 38 to 45 s each on 4 vCPUs (AMD EPYC), summing to 4.9 min.", "Together these used 2.4 vCPU-hours."]}}